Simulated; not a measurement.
{"formula": "SiC", "space_group": "P6_3mc", "property": "point defect", "of": {"defect": "N on C's site", "site": ["C", "2a", 0, 0, 0.3746]}, "method": {"name": "HSE06 supercell at one k-point, with the atoms relaxed from where r²SCAN left them after a search in PBEsol, and corrected for its size, with r²SCAN's changes of energy in a larger supercell of 228 atoms", "program": "VASP 6.6.1, with our DFT code for the band gap and the permittivities, and pydefect 0.10.1 for the correction", "known_error": "Twenty donors' levels were 0.13 eV from measured ones on average, but the eight deeper than 0.1 eV were 0.3 off and the worst 1.2; those tests had no larger supercell and no relaxation in the hybrid."}, "notes": ["A DX centre isn't ruled out, since the search has missed that deep state of charge −1 in other such donors. Only the nearest neighbours are listed, so longer bonds may be left out. An element's sites are numbered in the order in which the structure lists them.", "The remaining notes are on the crystal's structure and ground state.", "The gap in r²SCAN is typically 20 to 30% too narrow, by our tests."], "caution": "Some of these results are doubtful; see the notes after them.", "structure": {"cell": {"a": 3.078, "c": 15.106}, "sites": [["Si", "2a", 0, 0, 0], ["Si", "2b", "1/3", "2/3", 0.1668], ["Si", "2b", "1/3", "2/3", 0.8333], ["C", "2a", 0, 0, 0.3746], ["C", "2b", "1/3", "2/3", 0.0418], ["C", "2b", "1/3", "2/3", 0.7083]], "relaxed_in": "r²SCAN", "starting_structure": "a measured one from the Crystallography Open Database"}, "values": {"host_band_gap_eV": 2.92, "stable_charges": [1, 0], "further_charges_may_be_stable": true, "transition_levels": [{"charges": "+1/0", "above_valence_band_eV": 2.83, "below_conduction_band_eV": 0.08, "kind": "shallow donor"}]}, "measured": ["Measured on SiC (6H, P63mc): defect level below the conduction band 0.142 eV (for N, donor).", "Measured on SiC (6H, P63mc): defect level below the conduction band 77 meV, or 0.077 eV (single crystal, for N, 9 K, donor, hexagonal site, photoconductivity).", "Measured on SiC (6H, P63mc): defect level below the conduction band 0.07 eV (single crystal, 1.5e+18 carriers per cm³, for N, donor, compensated n-type, Hall carrier concentration slope).", "Measured on SiC (6H, P63mc): defect level below the conduction band 85 meV, or 0.085 eV (for N, donor, approximate).", "Measured on SiC (6H, P63mc): defect level below the conduction band 85 meV (for N, donor, approximate)."], "ground_state": {"method": "r²SCAN", "program": "our DFT code", "energy_above_hull_meV_per_atom": 0, "magnetic_order": "none"}, "notes_on_the_results": {"notes": ["Charges from +1 to −1 were calculated, in a supercell of 108 atoms whose images lie 9.2 Å apart. There, at one mean-value k-point, away from Γ, VASP relaxed 26 defect structures with PBEsol, and then, with r²SCAN, the best at each charge that the defect held. A relaxation stops, often at its first step in the second functional, once it is predicted to gain under 4 meV more in the first or 8 meV in the second, and that gain is counted. One that runs out of steps may have up to 50 meV left. The size correction (after Kumagai and Oba) uses a static permittivity of 9.8 to 10.2 by axis. Each of three sites of C had its own search through the charges. The numbers here are for the site C1, on which the defect costs least in r²SCAN, to within 0.05 eV, at a charge of +1.", "VASP then relaxed the perfect cell and two of the defect's structures in HSE06, on the same lattice. The perfect cell's atoms hardly moved. The valence-band top is the perfect cell's highest level, moved by r²SCAN's step from its k-point to the true top, and the gap of 2.9 eV is HSE06's by our DFT code.", "With r²SCAN, VASP also relaxed the states that are stable or nearly so in a larger supercell, of 228 atoms whose images lie 13.4 Å apart, and corrected them likewise. That changed their energies by +0.01 eV at +1 and −0.17 eV at 0. HSE06 wasn't run in that cell, and its energies at those charges are given the same changes.", "As the Fermi level rises through the gap, the defect's charge goes from +1 to 0. (+1/0) is shallow: no deeper state of its electron was found, and a hydrogen-like model with a calculated band mass of 0.58 free-electron masses binds it by roughly 0.081 eV. No negative state was found to be stable in the gap.", "Counting from the valence-band top, the study from r²SCAN's energies, in the same gap, has (+1/0) shallow, about 0.081 eV from the conduction-band bottom by a hydrogen-like model.", "At a charge of +1, it has 4 Si at 1.91 Å, where C had 4 Si at 1.89 Å.", "In HSE06 some of the charge is in a band at a charge of 0, so that state is left out.", "The defect's own relaxation in HSE06 gained 0.00 eV at +1.", "The levels on the other sites are only for information, and are from r²SCAN's energies in the first supercell, counted from HSE06's valence-band top. On C3 it costs 0.02 eV more in mid-gap, and has (+1/0) shallow, about 0.081 eV from the conduction-band bottom by a hydrogen-like model. On C2 it costs 0.08 eV more in mid-gap, and has (+1/0) shallow, about 0.081 eV from the conduction-band bottom by a hydrogen-like model.", "These further numbers aren't settled. A state at a charge of 0 isn't counted, since some of the charge is in a band. If it is counted, then by HSE06's own states, at +1 and 0, (+1/0) lies 0.06 eV below the conduction-band bottom. The energy of so spread an electron depends on the cell. At its one k-point, the perfect crystal's lowest empty level lies 0.54 eV above the conduction-band bottom, and the electron gains up to 0.12 eV by exchange with itself.", "A shallow level's depth isn't the hybrid's own, since the model takes its mass and permittivity from the study in r²SCAN. HSE06 often makes so wide a gap too narrow, by a few tenths of an eV or, in the widest, by over 2 eV, so levels may lie further from one edge or both than is given, and one just inside the true gap may be missed.", "The remaining notes are on the crystal's structure and ground state.", "One structure of this formula that might lie lower, SiC (a second form in space group R3m, with 98 atoms in its primitive cell), went uncalculated, so the energy above the hull may be too low."]}, "run_times": {"this_property": ["Our DFT code, r²SCAN single point (12 atoms, 128 k-points): 3 s on 4 vCPUs (AMD EPYC).", "Our DFT code, HSE06 single point (12 atoms, 128 k-points): 12 s on 16 vCPUs (AMD EPYC).", "Our DFT code, r²SCAN single point with band energies (12 atoms, 200 k-points, bands at 4 k-points): 6 s on 4 vCPUs (AMD EPYC).", "Our DFT code, r²SCAN DFPT Γ-point phonons, permittivity and Born charges with their ground state (12 atoms, 128 k-points, 128-point k-mesh for the density and further k-points of its own for the field's response): 23 s on 16 vCPUs (AMD EPYC).", "pydefect, finite-size charge corrections, 27 runs: 2 to 4 s each on 4 vCPUs, summing to 87 s.", "Its runs, timed or not, include those on the perfect crystal, and the semilocal search for the defect's structures."]}}